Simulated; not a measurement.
{"formula": "C16H32Co3N6O16S2", "space_group": "P-1", "property": "refractive index and optical absorption", "method": {"name": "r²SCAN+rVV10 by independent particles, moved to HSE06's gap, without excitons, local fields, phonons or spin–orbit coupling", "program": "dft", "known_error": "We have no test on magnets, and in our tests on 54 other crystals with direct gaps over 1.2 eV, it missed the refractive index measured below the gap by 3% on average."}, "notes": ["The onsets share the error of HSE06's gap. In our tests on 44 magnetic insulators of 3d metals, HSE06 missed the measured gap, mostly an edge of absorption, by 0.7 eV on average, and was usually too wide.", "The remaining notes are on the crystal's structure and ground state.", "Without a U, the gap in r²SCAN+rVV10 of a compound with moments on an open d shell can be several times too narrow.", "r²SCAN+rVV10 can choose the wrong magnetic order, or give one to a crystal that really has none."], "caution": "Some of these results are doubtful; see the notes after them.", "structure": {"cell": {"a": 8.357, "b": 9.281, "c": 9.411, "alpha": 71.82, "beta": 64.48, "gamma": 89.43}, "sites": [["N", "2i", 0.0834, 0.7428, 0.6596], ["N", "2i", 0.2187, 0.883, 0.8303], ["N", "2i", 0.2313, 0.0929, 0.9948], ["H", "2i", -0.0127, 0.9462, 0.691], ["H", "2i", 0.0213, 0.2878, 0.3609], ["H", "2i", 0.0556, 0.5379, 0.845], ["H", "2i", 0.0846, 0.3312, 0.0836], ["H", "2i", 0.1487, 0.6624, 1.0082], ["H", "2i", 0.1475, 0.9631, 0.4852], ["H", "2i", 0.194, 0.7088, 0.5761], ["H", "2i", 0.2423, 0.2039, 0.9884], ["H", "2i", 0.2346, 0.0272, 0.1031], ["H", "2i", 0.2865, 0.0784, 0.6145], ["H", "2i", 0.318, 0.6786, 0.8059], ["H", "2i", 0.3583, 0.8377, 0.974], ["H", "2i", 0.3837, 0.9141, 0.5764], ["H", "2i", 0.3997, 0.1623, 0.7379], ["H", "2i", 0.4989, 0.8981, 0.7559], ["H", "2i", 0.5158, 0.1081, 0.8583], ["Co", "1a", 0, 0, 0], ["Co", "2i", 0.3085, 0.4828, 0.3298], ["C", "2i", 0.0509, 0.6581, 0.8341], ["C", "2i", 0.1124, 0.9115, 0.6175], ["C", "2i", 0.1902, 0.7145, 0.8743], ["C", "2i", 0.2621, 0.954, 0.6518], ["C", "2i", 0.3768, 0.9182, 0.853], ["C", "2i", 0.3928, 0.0796, 0.8526], ["C", "2i", 0.4356, 0.4319, 0.0152], ["C", "2i", 0.4586, 0.5705, 0.5158], ["O", "2i", 0.0487, 0.2003, 0.7972], ["O", "2i", 0.1059, 0.3095, 0.5084], ["O", "2i", 0.1093, 0.5944, 0.2797], ["O", "2i", 0.1769, 0.8439, 0.2903], ["O", "2i", 0.3155, 0.369, 0.1622], ["O", "2i", 0.3378, 0.6063, 0.4694], ["O", "2i", 0.461, 0.3958, 0.8895], ["O", "2i", 0.4848, 0.3611, 0.4163], ["S", "2i", 0.0358, 0.7332, 0.3145]], "relaxed_in": "r²SCAN+rVV10", "starting_structure": "a measured one from the Crystallography Open Database"}, "values": {"refractive_index_at_long_wavelengths": 1.63, "electronic_permittivity": 2.67, "refractive_index_at_589_nm": 1.65, "refractive_index_at_589_nm_by_polarisation": {"at 23° from b": 1.61, "nearly perpendicular to the bc plane": 1.64, "at 6° from c": 1.69}, "birefringence_at_long_wavelengths": 0.073, "birefringence_at_589_nm": 0.081, "abbe_number": 54, "onset_of_direct_absorption_at_1_per_μm_eV": 3.95, "onset_above_band_gap_eV": 0.02, "onset_of_direct_absorption_at_10_per_μm_eV": 4.39, "direct_absorption_at_589_nm_per_μm": 0, "efficiency_of_an_ideal_solar_cell_0.5_μm_thick_by_direct_absorption_percent": 0.0}, "ground_state": {"method": "r²SCAN+rVV10", "program": "dft", "energy_above_hull_meV_per_atom": 156, "magnetic_order": "antiferromagnetic"}, "notes_on_the_results": {"notes": ["Every transition is moved up by 2.07 eV, which makes the least direct gap 3.93 eV, as in HSE06. That is also its band gap.", "The transition across r²SCAN+rVV10's least direct gap is forbidden or nearly so: its Kane energy 2|p|²/m is under 0.01 eV. No transition at that point up to 3.0 eV higher has a mean Kane energy of 1 eV.", "Some polarisation reaches 1 per μm at 3.93 eV, and each has done so by 4.85 eV. But they don't all reach it at once until 5.34 eV.", "Up to 11 eV, the mean ε₂, smoothed by 0.1 eV, has 5 peaks, of which the lowest in energy and the most prominent are 0.38 at 4.5 eV, 0.52 at 6.5 eV, 1.2 at 7.8 eV and 1.8 at 10.4 eV.", "The shift exceeds the gap that it corrects, so the strength of the absorption near the edge is uncertain. Where that absorption is strong, the index is uncertain too, even at long wavelengths. In a magnet one shift for all transitions is crude, and those within an ion's own shell, which colour many such crystals, are missing."]}, "run_times": {"this_property": ["HSE06 single point with band energies (150 atoms, 4 k-points, bands at 1 k-point, spin-polarised): 2.3 min on 32 vCPUs (AMD EPYC).", "r²SCAN+rVV10 single point with independent-particle optics (150 atoms, 32 k-points, 639 bands, k·p interpolation between the k-points, spin-polarised): 9.2 min on 16 vCPUs (AMD EPYC).", "r²SCAN+rVV10 single point with independent-particle optics (150 atoms, 32 k-points, 1 k-point for the optics, 216 empty bands, spin-polarised): 33 min on 16 vCPUs (AMD EPYC).", "Together these used 13 vCPU-hours."]}}